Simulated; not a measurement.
{"formula": "FeF2", "space_group": "P2_1/c", "property": "relaxed structure and ground state", "method": {"name": "PBEsol", "program": "VASP 6.6.1", "in_general": "The crystal is relaxed with density functional theory in VASP, a plane-wave PAW code, using PBEsol, a GGA functional, with spin. DFT starts from a learned potential's guess (PET-MAD or PET-OMat) where that lies near the starting structure, and from the starting structure too where the guess goes far. A few collinear magnetic orders are tried wherever a moment survives, and the relaxation keeps the starting symmetry unless such an order lowers it. All this is at 0 K, for perfectly ordered crystals, without zero-point energy, spin–orbit coupling, a Hubbard U or long-range dispersion forces. VASP gives the energies, forces and stresses, and our own optimiser moves the atoms and the cell, with the stress corrected for the finite cutoff."}, "values": {"volume_Å3_per_atom": 11.5, "density_g_per_cm3": 4.52, "formation_energy_eV_per_atom": -1.865, "band_gap_eV": 0.56, "least_direct_gap_eV": 0.66, "magnetic_order": "antiferromagnetic", "net_spin_moment_μB_per_formula_unit": 0.0, "largest_atomic_spin_moment_μB": 3.34}, "structure": {"cell": {"a": 5.546, "b": 4.984, "c": 5.757, "beta": 119.84}, "sites": [["Fe", "4e", 0.2262, 0.0123, 0.0172], ["F", "4e", 0.1142, 0.7294, 0.7315], ["F", "4e", 0.3947, 0.2023, 0.8029]], "relaxed_in": "PBEsol", "starting_structure": "a measured one from the Crystallography Open Database", "before_relaxation": {"space_group": "P4_2/mnm", "cell": {"a": 4.695, "c": 3.31}, "sites": [["Fe", "2a", 0, 0, 0], ["F", "4f", 0.301, 0.301, 0]]}}, "measured": ["The calculation began from the structure of COD 9007536 (Baur and Khan, Acta Crystallographica B, 1971, doi:10.1107/S0567740871005466)."], "notes_on_the_results": {"notes": ["Relaxed FeF₂: space group P2_1/c, 12 atoms in the primitive cell, 11.50 Å³ per atom, 4.52 g/cm³", "The crystal began in space group P4_2/mnm with 6 atoms in the primitive cell, and lost some of that symmetry.", "Neighbours: Fe has 6 F (3 at 2.02, 1 at 2.03 and 2 at 2.11 Å) and 1 Fe at 2.42 Å [FeF₆ octahedron, angles 83 to 107°]. F1 has 3 Fe (2 at 2.02 and 1 at 2.03 Å). F2 has 3 Fe (1 at 2.02 and 2 at 2.11 Å).", "Formation energy: −1.865 eV per atom, from hcp Fe (space group P6_3/mmc, antiferromagnetic in PBEsol, unlike the real metal; PBEsol puts this form 36 meV per atom lower than bcc Fe) and F₂ molecules.", "Magnetism: antiferromagnetic, with no net moment. Spins are parallel out to 3.14 Å, and opposed in all of the Fe–Fe pairs at 3.73 Å and in all at 3.78 Å. The spins form alternating (001) layers, 2.5 Å apart. In the usual tetragonal axes of the undistorted crystal, they are (100) layers. The pairs that F bridges at over 140° are Fe–F–Fe at 3.89 Å (148°), all opposed. The moments within atomic spheres, whose radii are about 0.4 of each atom's shortest bond and so grow with it, are Fe ±3.34, F1 ±0.05 μB.", "This is the lowest state found from 16 collinear starts. On the structure to which parallel spins first relaxed, rougher runs with fewer k-points give the states these energies in meV per Fe, by the share of Fe–Fe pairs that are opposed: this order (none at 2.80 Å, all at 3.81 Å and none at 5.01 Å), −46; none at 2.80 Å, half at 3.81 Å and half at 5.01 Å, −29; none at 2.80 Å, half at 3.81 Å and 3/4 at 5.01 Å, −26; none at 2.80 Å, half at 3.81 Å and all at 5.01 Å, −25; parallel, 0; all at 2.80 Å, half at 3.81 Å and half at 5.01 Å, +197. With each relaxed and with the full k-points, this state lies 70 meV per Fe below parallel spins. The list leaves out further states, from +28 up. In the list, the states at −26, 0 and +197 are metals.", "Parallel spins gain 75 meV per Fe by a distortion that changes the crystal's symmetry, to which an opposed order led, and the comparison allows for that.", "Band gap (PBEsol): 0.56 eV, indirect, from the zone-boundary point k = (0.5, 0, 0) to the zone-boundary point k = (0, 0.5, 0). The least direct gap is 0.66 eV, at a point near k = (0.14, 0.31, −0.57). Here k is in the reciprocal axes of the conventional cell."]}, "run_times": {"this_calculation": ["VASP, PBEsol single point, 21 runs: from 13 s (6 atoms, 180 k-points, light settings) to 2.3 min (12 atoms, 90 k-points, spin-polarised, light settings) on 16 vCPUs, summing to 21 min.", "VASP, PBEsol single point, 10 runs (24 atoms, spin-polarised): from 2.8 min to 6.6 min (both of those: 96 k-points, light settings) on 32 vCPUs, summing to 43 min.", "The learned potential PET-OMat, finite-difference Hessian to precondition DFT's relaxation, 8 runs: from 7 s (6 atoms) to 15 s (24 atoms) on 4 vCPUs, summing to 79 s.", "VASP, PBEsol relaxation, 4 runs (6 atoms, spin-polarised): from 57 s (300 k-points, 3 steps) to 4.8 min (250 k-points, 10 steps) on 16 vCPUs, summing to 8.8 min.", "VASP, PBEsol relaxation, 4 runs (24 atoms, spin-polarised): from 12 min (36 k-points, 5 steps) to 28 min (72 k-points, 7 steps) on 32 vCPUs, summing to 66 min.", "VASP, PBEsol single point with band energies (12 atoms, 150 k-points, bands at 565 k-points, spin-polarised): 17 min on 16 vCPUs (AMD EPYC).", "Together these used 70 vCPU-hours."]}}